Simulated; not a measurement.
{"formula": "FrTl3Br4", "space_group": "Cmmm", "property": "spin–orbit splittings at the band edges", "method": {"name": "r²SCAN with spin–orbit coupling", "program": "dft", "known_error": "In our tests on 11 semiconductors with no atom heavier than tellurium, r²SCAN's split-off energies were typically 5% under the measured ones (in Carrier and Wei, arXiv:cond-mat/0403409), while its gaps are usually too narrow, and its spin splittings have had only one test against measurement (Sakano et al., arXiv:1205.3005)."}, "notes": ["The bands, and so the gap, were made self-consistent with spin–orbit coupling, with no atom moved.", "The crystal has an inversion, which with time reversal keeps every level twofold, so no band's spins are split.", "Coordinates of k are in the reciprocal axes of the conventional cell.", "The remaining notes are on the crystal's structure and ground state.", "Nearly all the compounds of Fr from which the hull is built are copies of like elements' compounds, so a missing competing phase is likelier than usual.", "Without spin–orbit coupling, the gap in r²SCAN+rVV10 of a halide of Tl or Pb is typically about 10% too narrow.", "With spin–orbit coupling a gap in r²SCAN+rVV10 is usually too narrow, so it needn't be nearer the real one than the gap without."], "caution": "Some of these results are doubtful; see the notes after them.", "values": {"r²SCAN_gap_without_the_coupling_eV": 2.91, "r²SCAN_gap_with_the_coupling_eV": 2.54, "valence_top_at": "zone-boundary point k = (0.5, 0.5, 0.5)", "conduction_bottom_at": "zone-boundary point k = (0, 1, 0.5)", "valence_spin_splitting_meV": 0, "valence_spin_splitting_coefficient_α_eV_Å": 0, "conduction_spin_splitting_meV": 0, "conduction_spin_splitting_coefficient_α_eV_Å": 0}, "structure": {"cell": {"a": 9.648, "b": 13.595, "c": 4.791}, "sites": [["Fr", "2a", 0, 0, 0], ["Tl", "2b", 0.5, 0, 0], ["Tl", "4f", 0.25, 0.25, 0.5], ["Br", "4h", 0.2702, 0, 0.5], ["Br", "4i", 0, 0.2594, 0]], "relaxed_in": "r²SCAN+rVV10", "starting_structure": "a guess, made by putting other elements into another crystal's structure, with its cell estimated from like compounds, by learned potentials and a fit to DFT's volumes"}, "ground_state": {"method": "r²SCAN+rVV10", "program": "dft", "energy_above_hull_meV_per_atom": 59, "magnetic_order": "none"}, "notes_on_the_results": {"notes": ["Without the coupling, the conduction edge at the zone-boundary point k = (0, 1, 0.5) has three levels within 1.63 eV. With it, the second pair of levels there lies 818 meV higher than the first, and the third 1.97 eV higher. The closest fit to one threefold level has a split-off energy of 866 meV. That doesn't count as a value, since levels so far apart may be unrelated, and fit by chance.", "Without the coupling, the valence edge isn't a threefold level that lies clear of the other bands, so it gets no split-off energy."]}, "run_times": {"this_property": ["r²SCAN single point, 2 runs (8 atoms): 10 s (32 k-points) and 19 s (120 k-points) on 4 vCPUs (Intel Xeon).", "r²SCAN single point with band energies, 2 runs (8 atoms, 32 k-points): 15 s (bands at 65 k-points) and 18 s (bands at 26 k-points) on 4 vCPUs.", "r²SCAN+SOC single point with band energies (8 atoms, 32 k-points, with a search for the band edges over many further k-points): 2.3 min on 16 vCPUs (Intel Xeon).", "Together these used 40 vCPU-minutes."]}}